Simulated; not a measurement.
{"formula": "ZnTiO3", "space_group": "R3c", "property": "surface energy and band edges", "of": {"face": "(1 1 -2 0)", "termination": "2 O, with O at 0.29 Å beneath it as cut"}, "method": {"name": "r²SCAN on a slab, with HSE06 for the band edges that are marked so", "program": "dft", "known_error": "In our tests on ten faces, ionisation energies were on average 0.4 eV off in HSE06 and 0.8 in r²SCAN, and up to 1.1 and 1.7 too low (MgO), and seven faces' affinities 0.3 and 0.4 eV off on average, and up to 0.9 and 1.2; the surface energy is untested."}, "notes": ["The band edges are the crystal's own, and leave out the face's states in the gap.", "The cut breaks 9.9 Ti–O (1.86 to 2.12 Å) and 9.9 Zn–O (2.01 to 2.24 Å) bonds per nm², for the two new faces together.", "The slab is bare and stoichiometric. A learned potential (PET-OMat) chose its cut and starting positions, from which r²SCAN relaxed it, with its middle held. A reconstruction may have been missed.", "The remaining notes are on the crystal's structure and ground state.", "A real form can lie above another if it is made at high pressure or temperature. DFT can also misrank two forms, as r²SCAN puts rutile above anatase, and hcp Co above bcc.", "In a wide-gap oxide of Ti, V, Nb, Ta, Mo or W, the gap in r²SCAN is typically 0 to 15% below the measured edge of absorption, by our tests."], "structure": {"cell": {"a": 5.084, "c": 13.745}, "sites": [["Zn", "6a", 0, 0, 0], ["Ti", "6a", 0, 0, 0.2206], ["O", "18b", 0.0431, 0.3434, 0.2833]], "relaxed_in": "r²SCAN", "starting_structure": "a calculated one from the Materials Project", "slab": {"atoms": 70, "thickness_A": 17.8, "surface_cell": {"a": 5.44, "b": 7.45, "gamma": 84.7}}}, "values": {"surface_energy_J_per_m2": 1.36, "ionisation_energy_eV": 7.35, "electron_affinity_eV": 4.07, "ionisation_energy_hse06_eV": 8.14, "electron_affinity_hse06_eV": 3.57, "gap_at_face_eV": 2.83, "filled_surface_states_above_valence_top_eV": 0.32, "empty_surface_states_below_conduction_bottom_eV": 0.13, "tensile_surface_stress_averaged_over_directions_N_per_m": 0.8, "outer_atoms_move_out_from_slab_middle_A": {"O": -0.08}}, "ground_state": {"method": "r²SCAN", "program": "dft", "energy_above_hull_meV_per_atom": 35, "magnetic_order": "none"}, "notes_on_the_results": {"notes": ["Another cut of this face gives 1.36 J/m².", "The remaining notes are on the crystal's structure and ground state.", "Another structure of this formula, one from the Materials Project in space group R-3, lies 26 meV per atom below the crystal."]}, "run_times": {"this_property": ["The learned potential PET-OMat, first guess at the structure, which DFT may not use (10 atoms): 9 s on 4 vCPUs (Intel Xeon).", "The learned potential PET-OMat, screening and relaxations of candidate slabs, 5 runs (at most 128 atoms): from 88 s (1 face) to 12 min (13 faces) on 16 vCPUs, summing to 18 min.", "r²SCAN single point, 18 runs: from 25 s (50 atoms, 6 k-points, cell with vacuum) to 23 min (120 atoms, 36 k-points, cell with vacuum) on 16 vCPUs, summing to 59 min.", "r²SCAN single point, 7 runs: from 10 s (10 atoms, 96 k-points) to 80 s (50 atoms, 6 k-points, cell with vacuum) on 4 vCPUs (AMD EPYC), summing to 3.5 min.", "r²SCAN single point (120 atoms, 9 k-points, cell with vacuum): 20 min on 32 vCPUs (Intel Xeon).", "r²SCAN relaxation in a fixed cell, 6 runs (cell with vacuum): from 3.1 min (70 atoms, 9 k-points, 5 steps) to 8.7 min (80 atoms, 8 k-points, 13 steps) on 16 vCPUs, summing to 35 min.", "r²SCAN single point with band energies, 3 runs (12 k-points, cell with vacuum): from 4.3 min (70 atoms, bands at 29 k-points) to 5.1 min (80 atoms, bands at 22 k-points) on 16 vCPUs (AMD EPYC), summing to 14 min.", "r²SCAN single point with band energies (10 atoms, 4×4×4 k-mesh, bands at 1 k-point): 3 s on 4 vCPUs (AMD EPYC).", "HSE06 single point with band energies (10 atoms, 4×4×4 k-mesh, bands at 2 k-points): 11 s on 16 vCPUs (AMD EPYC).", "HSE06 single point, 3 runs (50 atoms, 6 k-points, cell with vacuum): 6.3 to 10 min each on 16 vCPUs (AMD EPYC), summing to 26 min.", "Together these used 52 vCPU-hours.", "These runs were for 6 cuts of its faces together."]}}